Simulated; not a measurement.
{"formula": "Pd14PtZn", "space_group": "P4/mmm", "property": "orbital make-up of the electronic states", "method": {"name": "r²SCAN, with Löwdin's projections of the states", "program": "our DFT code", "known_error": "In our tests on 61 crystals, our DFT code and VASP agreed within 0.05 eV on a centre and 1 point on a share nine times in ten, but another choice of orbitals often changes a share by 10 to 60% of itself, and typically moves a centre by 0.1 eV, or by 0.3 for an early metal's d and 0.7 for a metal's p."}, "notes": ["Our DFT code projects the states on free atoms' orbitals, made orthogonal by Löwdin's method, and our own script averages over energy, so counts and shares are approximate.", "A shell's centre is the mean energy of the middle 80% of its filled states, over all its element's atoms, and its marks are the means around their 10% and 90% points. Its count includes its share of the bonds, so a formally empty shell has one too.", "In our tests against measurement (in arXiv:1505.05245 and arXiv:2007.11150), r²SCAN put the d states of Zn and Cd 1.6 to 3.2 eV too high.", "Energies are from the Fermi level, and states are counted down to −12 eV, or −17 for Zn 3d. A shell may have gaps between its marks, so its centre is a mean and needn't be a level. Weight in a distant band can pull a mark far out, and the centre too.", "Densities of states are of both spins, and are converged to about 5%, except beside narrow peaks and in dips. Those at the Fermi level are averaged over about 0.1 eV, so beside a steep edge they take in its tail.", "The rest of the states lies in shells that aren't named, such as most elements' outer s, or in no orbital, as between the atoms. Most metals' empty p shells aren't projected on, so their neighbours' counts and shares take in part of that weight.", "These states are calculated without spin–orbit coupling, which would split Pt 5d.", "The remaining notes are on the crystal's structure and ground state.", "The magnetic orders were compared without spin–orbit coupling, which is strong on Pt, and can change which is lowest."], "caution": "The crystal's structure or ground state is in some doubt; see the notes after the results.", "structure": {"cell": {"a": 5.513, "c": 7.825}, "sites": [["Pd", "1a", 0, 0, 0], ["Pd", "1c", 0.5, 0.5, 0], ["Pd", "2e", 0, 0.5, 0.5], ["Pd", "2f", 0, 0.5, 0], ["Pd", "8r", 0.2515, 0.2515, 0.253], ["Pt", "1b", 0, 0, 0.5], ["Zn", "1d", 0.5, 0.5, 0.5]], "relaxed_in": "r²SCAN", "starting_structure": "a guess, made by putting other elements into another crystal's structure, and relaxing or resizing it with learned potentials"}, "values": {"filled_shells": {"Pd 4d": {"electrons_per_atom": 9.3, "centre_eV": -2.59, "lower_mark_eV": -4.7, "upper_mark_eV": -0.6}, "Pt 5d": {"electrons_per_atom": 8.9, "centre_eV": -3.07, "lower_mark_eV": -5.1, "upper_mark_eV": -0.5}, "Zn 3d": {"electrons_per_atom": 10.0, "centre_eV": -6.94, "lower_mark_eV": -7.0, "upper_mark_eV": -6.4}}, "states_at_the_fermi_level_per_eV_per_atom": 1.19, "mean_states_per_eV_per_atom_in_ranges_from_the_fermi_level": {"−1.5 to 0 eV": 1.68, "−0.3 to 0 eV": 1.56, "0 to 0.3 eV": 0.98, "0 to 1.5 eV": 0.44}, "shares_at_the_fermi_level_percent": {"Pd 4d": 87, "Pt 5d": 7, "the rest": 6}, "states_at_the_fermi_level_per_eV_per_atom_of_its_element": {"Pd 4d": 1.18, "Pt 5d": 1.32, "Zn 3d": 0.01}}, "ground_state": {"method": "r²SCAN", "program": "our DFT code", "energy_above_hull_meV_per_atom": 3, "magnetic_order": "ferromagnetic"}, "notes_on_the_results": {"notes": ["Within 1.5 eV of the Fermi level the density of states, per eV and atom and averaged over about 0.1 eV, is highest (1.90) at the lower end of that range. Within 1.5 eV of the Fermi level it is lowest (0.24) at +1.10 eV.", "The remaining notes are on the crystal's structure and ground state.", "Learned potentials relaxed some other structures of this formula and put them higher, and DFT didn't calculate them, so one may still be lower.", "DFT often gives a metal weak moments that the real one lacks, so this one's may not be real."]}, "run_times": {"this_property": ["Our DFT code, r²SCAN single point with density of states (16 atoms, 245 k-points, 1,296-point k-mesh for the density of states, spin-polarised): 46 s on 16 vCPUs (AMD EPYC)."]}}